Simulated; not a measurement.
{"material": "A free film of tetragonal (P4₂/nmc) Hf0.5Zr0.5O2 with (001) faces, 3 layers of cations thick, at its crystal's own lattice, bare", "series": ["A free film of tetragonal (P4₂/nmc) Hf0.5Zr0.5O2 with (001) faces, at its crystal's own lattice, bare. What changes is the thickness.", "A free film of a compound in the phase tetragonal (P4₂/nmc) with (001) faces, 3 layers of cations thick, at its crystal's own lattice, bare. What changes is the compound.", "A free film of Hf0.5Zr0.5O2 with faces that come from the fluorite cube's {100}, 3 layers of cations thick, at its crystal's own lattice, bare. What changes is the phase and its face."], "method": "Plane-wave PAW DFT in VASP 6.6.1, with static nuclei and a 600 eV cutoff, on a neutral periodic film of Zr3Hf3O12 with 14 Å of vacuum and a dipole correction. It was cut from the crystal's r²SCAN+rVV10 structure (indexed on a cell of 3.580, 3.580 and 5.181 Å at 90.0°, 90.0° and 90.0°), with a face of 5.063 × 5.063 Å at 90.0°. Hf and Zr fill alternate planes, which cross the film. Energies are on a 2×2 k-mesh that is shifted off Γ. Levels are on a 2×2 one with Γ, which can miss a band's edge, and so are HSE06's energies, as differences from r²SCAN+rVV10's. One-shot HSE06 is HSE06's energy and levels on r²SCAN+rVV10's orbitals, without self-consistency. There is no vibrational energy, substrate or electrode. The learned potential PET-MAD, with an electrostatic term of ours, relaxed 149 arrangements of a face on 1 cut between the layers of cations, with the inside held, and then 17 whole films. It also relaxed 4 starts made from the forms that like films take at another thickness or strain, in a smaller cell or in a like compound, or from its own with Hf and Zr exchanged. With steps from PET-MAD, r²SCAN+rVV10 relaxed 1 structure. No larger cell was searched, and no other phase unless this film or a like one fell into it. Every atom was free, with no symmetry. The other functionals' values are single points on that structure and on its crystal's. By our own marks, a film keeps its phase if at most a twentieth of its middle layers' bonds break, as few are new, and as vectors they lie within 0.3 Å of the crystal's on average, and keep 40% of the differences between their lengths. A bond that moves by over 1.2 Å counts as broken.", "known_errors": ["r²SCAN+rVV10's bare surface energies, as means over Wulff shapes, against 17 measured on oxides, nearly all by calorimetry on powders: 28% off on average (our mark is 25%), and 7 are too large in size; the changes between them are 79% off (mark 50%), and 37 of 49 go the right way. This missed our marks. The measurements disagree too: monoclinic ZrO2 has 3.45 J/m² by its heat of solution (Radha et al., 2009), and 1.93 by that of adsorbing water (Drazin and Castro, 2015).", "r²SCAN+rVV10's shifts of the outer atoms, against 18 from diffraction on TiO2, Al2O3, MgO and ZnO: 64% off on average (our mark is 40%), and 12 are too large in size; 16 of 18 have the right sign. This missed our marks.", "The crystals' ionisation energies in HSE06, one-shot or self-consistent, against 9 from photoemission on oxides and GaN: 7% off on average (our mark is 10%), and 3 are too large in size; the changes between them are 71% off (mark 50%), and 24 of 27 go the right way. This missed our marks.", "A search with twice the effort, from another seed, found a lower form, by over 0.02 J/m², in 0 of 40 bare films that keep their phase. The largest gain was 0.00 J/m², or 0% of their mean surface energy.", "The records give the forms so found, but a film with no such start may have missed as much.", "In PBEsol, Quantum ESPRESSO's energies for each area differ from VASP's by 1.1% on average, in 82 of our bare films.", "On average over the 306 of our bare Hf0.5Zr0.5O2 films that had both, one-shot HSE06 differs from self-consistent HSE06 by 0.2% in the energy for each area, +0.05 eV (+0.6%) in the ionisation energy and +0.13 eV (+2.4%) in the gap."], "thickness_at_the_crystal's_density_nm": 0.78, "r²SCAN+rVV10_phase": "Of the 32 bonds that its middle has as cut, it has broken 0, and it has made 0 new. As vectors they lie 0.14 Å from the crystal's, and have 153% of the differences between their lengths. The coordination there is 5.1. So it keeps its phase.", "energies": {"about": "The film's energy over that of its crystal, for the area of its two faces, so it's their mean.", "surface_energy_J_per_m2": {"r²SCAN+rVV10": 1.65, "r²SCAN": 1.387, "PBEsol": 1.349, "LDA": 1.646, "one-shot HSE06": 1.254, "HSE06": 1.255, "spread_as_percent_of_the_main_value": 24}, "the_compound's_usual_phase": "monoclinic (P2₁/c)", "the_film's_energy_over_that_phase's_crystal_meV_per_cation": {"r²SCAN+rVV10": 974.6, "r²SCAN": 853.4, "PBEsol": 826.3, "LDA": 962.5, "one-shot HSE06": 794.3, "HSE06": 793.5}, "its_own_crystal's_part_of_that_meV_per_cation": {"r²SCAN+rVV10": 94.5, "r²SCAN": 113.7, "PBEsol": 106.7, "LDA": 84.5, "one-shot HSE06": 125.5, "HSE06": 124.3}}, "r²SCAN+rVV10_stress": {"about": "The film's stress beyond its crystal's, as the mean of its two faces. It's positive where a face would shrink, and x is along the cell's first axis.", "surface_stress_N_per_m": {"xx": 1.89, "yy": 1.94, "xy": 0.02}}, "levels_eV": {"the_top's_vacuum_over_the_bottom's": {"r²SCAN+rVV10": 0.01, "r²SCAN": 0.01, "PBEsol": 0.01, "LDA": 0.01, "HSE06": 0.01}, "about_the_edges": "Against the vacuum beside each face. The film's own edges are its last filled and first empty levels, wherever in the film they lie. The crystal's edges are those of the bulk, placed by the mean potential at the middle layers' cations, so they leave out surface states and confinement.", "the_film's_own_edges": {"r²SCAN+rVV10": {"top": {"ionisation_energy": 7.62, "electron_affinity": 3.48}, "bottom": {"ionisation_energy": 7.62, "electron_affinity": 3.48}, "gap": 4.14}, "one-shot HSE06": {"top": {"ionisation_energy": 8.4, "electron_affinity": 3.02}, "bottom": {"ionisation_energy": 8.39, "electron_affinity": 3.01}, "gap": 5.38}, "HSE06": {"top": {"ionisation_energy": 8.35, "electron_affinity": 3.09}, "bottom": {"ionisation_energy": 8.35, "electron_affinity": 3.09}, "gap": 5.26}}, "the_crystal's_edges": {"r²SCAN+rVV10": {"top": {"ionisation_energy": 7.99, "electron_affinity": 3.18}, "bottom": {"ionisation_energy": 7.98, "electron_affinity": 3.18}, "gap": 4.81}, "one-shot HSE06": {"top": {"ionisation_energy": 8.7, "electron_affinity": 2.67}, "bottom": {"ionisation_energy": 8.7, "electron_affinity": 2.66}, "gap": 6.03}, "HSE06": {"top": {"ionisation_energy": 8.71, "electron_affinity": 2.77}, "bottom": {"ionisation_energy": 8.7, "electron_affinity": 2.76}, "gap": 5.94}}}, "r²SCAN+rVV10_structure": {"about": "Coordinations are Hoppe's effective ones, with their weighted bond lengths. An anion's charge is Bader's, with its hydrogens'. A face's anions are those down to 1.2 Å under its outer layer of cations.", "space_group_within_0.05_A": "P1", "its_cut_leaves_two_like_faces": true, "the_crystal": {"coordination": 6.7, "bond_A": 2.15, "bader_charge_e": 2.68, "anions": ["8 O on 4 cations at 2.22 Å, -1.34 e"]}, "layers_of_cations_from_the_top": {"coordination": [4.5, 5.1, 4.5], "bond_A": [2.039, 2.074, 2.039], "bader_charge_e": [2.59, 2.65, 2.6]}, "spacings_between_them_A": [2.647, 2.648], "their_changes_from_the_crystal's_percent": [2.2, 2.2], "each_face's_anions_and_any_foreign_ones_inside": {"top": ["2 O on 2 cations at 2.02 Å, -1.27 e", "2 O on 4 cations at 2.25 Å, -1.33 e"], "bottom": ["2 O on 2 cations at 2.02 Å, -1.27 e", "1 O on 3 cations at 2.16 Å, -1.33 e", "1 O on 4 cations at 2.25 Å, -1.33 e"]}, "cell_A": [[5.063, 0.0, 0.0], [0.0, 5.063, 0.0], [0.0, 0.0, 21.2]], "fractional_positions": {"O": "0.7514 0.2635 0.6688; 0.2445 0.7534 0.6687; 0.2498 0.2532 0.5817; 0.7450 0.7627 0.5815; 0.7546 0.2631 0.5447; 0.2391 0.7506 0.5444; 0.2436 0.2551 0.4556; 0.7572 0.7468 0.4553; 0.7502 0.2453 0.4186; 0.2557 0.7513 0.4183; 0.2496 0.2520 0.3313; 0.7568 0.7435 0.3312", "Zr": "0.4982 0.0087 0.6272; 0.4954 0.5061 0.4999; 0.5038 0.9975 0.3731", "Hf": "0.9979 0.5085 0.6226; 0.9946 0.0061 0.5002; 0.0034 0.4977 0.3772"}}, "run_times": ["a crystal's r²SCAN+rVV10 relaxation in VASP, with steps from PET-MAD, 6 runs (12 to 24 atoms): 246 to 776 s each on 16 vCPUs (AMD EPYC, Intel Xeon).", "a search of the faces with the learned potential PET-MAD, 2 runs (18 atoms): 180 to 224 s each on 16 vCPUs (AMD EPYC, Intel Xeon).", "a film's r²SCAN+rVV10 relaxation in VASP, with steps from PET-MAD (18 atoms): 189 s on 8 vCPUs (Intel Xeon).", "relaxations with the learned potential PET-MAD (18 atoms): 42 s on 8 vCPUs (AMD EPYC).", "a film's single points in VASP, in r²SCAN+rVV10, r²SCAN, PBEsol and the LDA, with Bader's charges by critic2 (18 atoms): 254 s on 8 vCPUs (Intel Xeon).", "a film's one-shot HSE06 single point in VASP, after one in r²SCAN+rVV10 (18 atoms): 107 s on 16 vCPUs (AMD EPYC).", "a film's HSE06 single point in VASP, after one in r²SCAN+rVV10 (18 atoms): 771 s on 16 vCPUs (AMD EPYC).", "a crystal's single points in VASP, in r²SCAN+rVV10, r²SCAN, PBEsol and the LDA, with Bader's charges by critic2 (12 atoms): 248 s on 8 vCPUs (AMD EPYC).", "a crystal's one-shot HSE06 single point in VASP, after one in r²SCAN+rVV10, 3 runs (12 atoms): 81 to 210 s each on 8 vCPUs (AMD EPYC, Intel Xeon).", "a crystal's HSE06 single point in VASP, after one in r²SCAN+rVV10 (12 atoms): 675 s on 16 vCPUs (Intel Xeon).", "a crystal's single points in VASP, in r²SCAN+rVV10, r²SCAN, PBEsol and the LDA, with Bader's charges by critic2, 2 runs (12 atoms): 173 to 322 s each on 16 vCPUs (AMD EPYC).", "a crystal's HSE06 single point in VASP, after one in r²SCAN+rVV10, 2 runs (12 atoms): 929 to 1,225 s each on 32 vCPUs (AMD EPYC)."]}